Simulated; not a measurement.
{"formula": "Ba2SnF8", "space_group": "C2/m", "property": "dielectric response", "method": {"name": "r²SCAN perturbation theory, at 0 K", "program": "dft", "known_error": "In our tests against measurements, in r²SCAN, electronic permittivities of main-group and closed-shell compounds were typically 4% too high (65 crystals), and static ones under 20 were 4% off (85, mostly measured at room temperature)."}, "notes": ["The indices and the reflectance, at normal incidence, hold well below the gap and above the vibrations, and the polarisability is by Clausius and Mossotti's relation. A single permittivity is a mean over directions, and the single index and the reflectance follow from the mean electronic permittivity. The principal indices are listed lowest first, and the birefringence is their spread.", "Tensors have x along a and y in the plane of a and b, and a Born tensor is that of the atom at its site's listed position, with a row for each direction of the field. An element's sites are numbered in the structure's order.", "The listed frequencies are harmonic, at Γ and transverse, with each degenerate set given once. Stability away from Γ wasn't calculated.", "The values leave out spin–orbit coupling.", "The remaining notes are on the crystal's structure and ground state.", "The gap of a halide in r²SCAN is typically 25 to 35% too narrow, by our tests."], "values": {"static_permittivity": 6.46, "electronic_permittivity": 2.14, "ionic_permittivity": 4.32, "refractive_index": 1.46, "principal_refractive_indices": [1.434, 1.471, 1.482], "birefringence": 0.047, "reflectance_below_the_gap": 0.035, "electronic_polarisability_Å3_per_formula_unit": 13.3, "static_permittivity_tensor": [[5.82, 0, 0.25], [0, 6.54, 0], [0.25, 0, 7.03]], "electronic_permittivity_tensor": [[2.19, 0, 0.01], [0, 2.06, 0], [0.01, 0, 2.17]], "born_charges_e": [{"site": "Ba", "mean": 2.61, "tensor": [[2.8, 0, 0.04], [0, 2.29, 0], [-0.01, 0, 2.75]]}, {"site": "Sn", "mean": 3.74, "tensor": [[3.79, 0, 0.07], [0, 3.58, 0], [0.22, 0, 3.84]]}, {"site": "F1", "mean": -1.02, "tensor": [[-1.47, 0, 0.36], [0, -0.64, 0], [0.37, 0, -0.94]]}, {"site": "F2", "mean": -1.27, "tensor": [[-1.42, 0, 0.13], [0, -0.72, 0], [0.16, 0, -1.67]]}, {"site": "F3", "mean": -1.1, "tensor": [[-0.9, -0.16, -0.28], [-0.18, -1.36, -0.27], [-0.31, -0.23, -1.03]]}], "infrared_active_frequencies_cm-1": [74, 90, 117, 124, 169, 178, 178, 230, 231, 238, 245, 294, 498, 511, 595], "permittivity_that_each_adds": [0.68, 0.05, 1.13, 0.53, 0.0, 0.07, 0.04, 0.53, 0.63, 0.22, 0.12, 0.02, 0.12, 0.1, 0.08], "other_optical_frequencies_cm-1": [71, 81, 82, 105, 105, 139, 154, 221, 236, 253, 265, 274, 438, 470, 581], "highest_polar_longitudinal_frequency_cm-1": 635}, "structure": {"cell": {"a": 10.735, "b": 8.048, "c": 4.952, "beta": 109.13}, "sites": [["Ba", "4i", 0.3363, 0, 0.6409], ["Sn", "2a", 0, 0, 0], ["F", "4i", 0.1121, 0, 0.7611], ["F", "4i", 0.4111, 0, 0.1928], ["F", "8j", 0.1197, 0.1707, 0.2442]], "relaxed_in": "r²SCAN", "starting_structure": "a calculated one from the Alexandria database"}, "ground_state": {"method": "r²SCAN", "program": "dft", "energy_above_hull_meV_per_atom": 35, "magnetic_order": "none"}, "notes_on_the_results": {"notes": ["Of the 4.32 that the ions add to the mean permittivity, 1.13 comes from the vibration at 117 cm⁻¹ (kinetic energy 77% F and 23% Ba), 0.68 from that at 74 cm⁻¹ (42% F, 36% Ba and 22% Sn) and 0.63 from that at 231 cm⁻¹ (80% F and 16% Sn). The polar vibrations' mean frequency, weighted by what each adds and taken over inverse squares, is 124 cm⁻¹.", "The lowest optical vibration's kinetic energy is 92% F, and the highest one's 81% F and 19% Sn.", "The structure's symmetry forbids piezoelectricity."]}, "run_times": {"this_property": ["r²SCAN DFPT Γ-point phonons, permittivity and Born charges with their ground state (11 atoms, 60 k-points, further k-points of its own for the field's response): 26 s on 16 vCPUs (AMD EPYC)."]}}